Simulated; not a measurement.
{"formula": "CoSbTe", "space_group": "P2_13", "property": "Bader charges", "method": {"name": "r²SCAN, with Bader's analysis of the density", "program": "our DFT code", "known_error": "In our tests on over 100 crystals, our DFT code's and VASP's mean charges of an element differed by 0.01 e in the median, and by about 0.3 e at most, in perchlorates, where our DFT code's match a calculation with all the electrons."}, "notes": ["A Bader charge is not an oxidation state: in a salt it's usually smaller, and in an alloy it also counts how the atoms share the space.", "Our own script averages the atoms' charges, and gives any maximum of the density on a bond between two like atoms of a non-metal or metalloid to those atoms.", "The values leave out spin–orbit coupling."], "caution": "The crystal's structure or ground state is in some doubt; see the notes after the results.", "structure": {"cell": {"a": 6.25}, "sites": [["Co", "4a", 0.2501, 0.2501, 0.2501], ["Sb", "4a", 0.6192, 0.6192, 0.6192], ["Te", "4a", 0.8797, 0.8797, 0.8797]], "relaxed_in": "r²SCAN", "starting_structure": "a calculated one from the Alexandria database"}, "values": {"mean_charges_e": {"Co": -0.02, "Sb": 0.24, "Te": -0.22}, "mean_basin_volumes_Å3": {"Co": 13.1, "Sb": 22.7, "Te": 25.2}}, "ground_state": {"method": "r²SCAN", "program": "our DFT code", "energy_above_hull_meV_per_atom": 43, "magnetic_order": "none"}, "notes_on_the_results": {"notes": ["The remaining notes are on the crystal's structure and ground state.", "The crystal lies 43 meV per atom above another structure of this formula, one built by analogy with a form of FeSbTe, in space group P2_1/c.", "Without spin–orbit coupling, a narrow gap in r²SCAN of a compound of Sb, Te, Hg or Tl can be too wide as well as too narrow."]}, "run_times": {"this_property": ["Our DFT code, r²SCAN single point with Bader charges (12 atoms, 250 k-points): 67 s on 4 vCPUs (Intel Xeon)."]}}